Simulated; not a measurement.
{"formula": "Cs2CaSnBr6", "space_group": "Fm-3m", "property": "effective masses", "method": {"name": "r²SCAN+rVV10 without spin–orbit coupling or phonons, as the bare bands' conductivity masses, averaged over each edge's carriers at 300 K", "program": "The DFT code and BoltzTraP2 26.3.1", "known_error": "In our tests against HSE06 with spin–orbit coupling, r²SCAN's mean masses were 8% off for the electrons of 12 semiconductors and 13% off for the holes of nine, which were mostly too light."}, "notes": ["The distance to the next band is the least at one k-point, among the states within 0.1 eV of the edge.", "Spin–orbit coupling on its heavy atoms can change the masses markedly.", "The remaining notes are on the crystal's structure and ground state.", "The gap of a halide in r²SCAN+rVV10 is typically 25 to 35% too narrow, by our tests."], "values": {"electron_mass_mₑ": 0.51, "electron_density_of_states_mass_mₑ": 1.3, "effective_density_of_conduction_states_at_300_K_per_cm3": 3.6e+19, "conduction_bottom_at": "L", "distance_to_the_next_conduction_band_eV": 0.44, "hole_mass_mₑ": 1.4, "hole_density_of_states_mass_mₑ": 3.8, "effective_density_of_valence_states_at_300_K_per_cm3": 1.9e+20, "valence_top_at": "L", "distance_to_the_next_valence_band_eV": 1.14}, "structure": {"cell": {"a": 11.473}, "sites": [["Cs", "8c", 0.25, 0.25, 0.25], ["Ca", "4a", 0, 0, 0], ["Sn", "4b", 0.5, 0.5, 0.5], ["Br", "24e", 0.2466, 0, 0]], "relaxed_in": "r²SCAN+rVV10", "starting_structure": "a calculated one from the Alexandria database"}, "ground_state": {"method": "r²SCAN+rVV10", "program": "dft", "energy_above_hull_meV_per_atom": 24, "magnetic_order": "none"}, "run_times": {"this_property": ["r²SCAN+rVV10 single point with band energies, 2 runs (10 atoms, 3×3×3 k-mesh): 11 s (bands at 10 k-points) and 18 s (bands at 29 k-points) on 4 vCPUs (Intel Xeon).", "r²SCAN+rVV10 single point with band energies, 4 runs (10 atoms, 3×3×3 k-mesh): from 7 s (bands at 148 k-points) to 20 s (bands at 320 k-points) on 16 vCPUs (Intel Xeon), summing to 48 s.", "BoltzTraP2, band interpolation and Boltzmann transport (10 atoms, 4 bands, 224 irreducible k-points): 6 s on 4 vCPUs (AMD EPYC).", "Together these used 15 vCPU-minutes."]}}